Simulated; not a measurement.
{"formula": "SrScP", "space_group": "P4/nmm", "property": "plasma frequency and Fermi velocity", "method": {"name": "r²SCAN+rVV10", "program": "The DFT code and BoltzTraP2 26.3.1", "known_error": "In our tests on 28 metals, its plasma frequencies missed the measured ones by 13% in the median and were mostly too high, most of all in the magnets Fe and FeSn, at 1.7 and 2.6 times the measured."}, "notes": ["BoltzTraP2 interpolated the bands from 180 irreducible k-points. The sums over the Fermi surface are at 300 K, without spin–orbit coupling. The plasma frequency is Drude's, unscreened. All electrons are taken to have one mean free path λ, which isn't calculated. Correlations that make electrons heavier are left out.", "These are the figures of the magnetic order that is given, and can change much with that order."], "caution": "The crystal's structure or ground state is in some doubt; see the notes after the results.", "structure": {"origin_choice": 2, "cell": {"a": 4.198, "c": 9.656}, "sites": [["Sr", "2c", 0.25, 0.25, 0.3145], ["Sc", "2a", 0.75, 0.25, 0], ["P", "2c", 0.25, 0.25, 0.8304]], "relaxed_in": "r²SCAN+rVV10", "starting_structure": "a calculated one from the Alexandria database"}, "values": {"plasma_frequency_eV": 1.38, "rms_fermi_velocity_1e5_m_per_s": 2.29, "resistivity_times_mean_free_path_1e-16_ohm_m2": 64.6, "lowest_plasma_frequency_eV": 0.66, "highest_plasma_frequency_eV": 1.63, "resistivity_times_mean_free_path_along_best_axis_1e-16_ohm_m2": 47.6, "resistivity_times_mean_free_path_along_worst_axis_1e-16_ohm_m2": 226}, "ground_state": {"method": "r²SCAN+rVV10", "program": "dft", "energy_above_hull_meV_per_atom": 104, "magnetic_order": "antiferromagnetic", "kind_of_order_is_decided_in_this_method": false}, "notes_on_the_results": {"notes": ["The plasma frequency is 1.63 eV in the ab plane and 0.66 along c, with a root mean square of 1.38. On their own k-mesh, these sums have 0.40 states per eV and atom at the Fermi level.", "The resistivity times λ is 47.6 × 10⁻¹⁶ Ω m² in the ab plane and 226 along c, with a harmonic mean of 64.6.", "The remaining notes are on the crystal's structure and ground state.", "The magnetic order is undecided, since the lowest states are too close to rank with confidence. DFT often gives a metal weak moments that the real one lacks, so this one's may not be real."]}, "run_times": {"this_property": ["r²SCAN+rVV10 single point with band energies, 5 runs (12 atoms, 288 k-points, spin-polarised): from 19 s (bands at 40 k-points) to 52 s (bands at 320 k-points) on 16 vCPUs (AMD EPYC), summing to 3.0 min.", "BoltzTraP2, band interpolation and Boltzmann transport, 3 runs (12 atoms, 16 bands): from 3 s (180 irreducible k-points) to 4 s (84 irreducible k-points) on 4 vCPUs (Intel Xeon), summing to 11 s.", "Together these used 48 vCPU-minutes."]}}